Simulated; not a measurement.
{"formula": "Ti2Ga", "space_group": "P6_3/mmc", "property": "relaxed structure and ground state", "method": {"name": "vdW-DF-cx", "program": "VASP 6.6.1", "in_general": "The crystal is relaxed with density functional theory in VASP, a plane-wave PAW code, using vdW-DF-cx, a nonlocal van der Waals functional, with spin. DFT starts from a learned potential's guess (PET-MAD or PET-OMat) where that lies near the starting structure, and from the starting structure too where the guess goes far. A few collinear magnetic orders are tried wherever a moment survives, and the relaxation keeps the starting symmetry unless such an order lowers it. All this is at 0 K, for perfectly ordered crystals, without zero-point energy, spin–orbit coupling or a Hubbard U. VASP gives the energies, forces and stresses, and our own optimiser moves the atoms and the cell, with the stress corrected for the finite cutoff."}, "structure": {"cell": {"a": 4.483, "c": 5.393}, "sites": [["Ti", "2a", 0, 0, 0], ["Ti", "2c", "1/3", "2/3", 0.25], ["Ga", "2d", "1/3", "2/3", 0.75]], "relaxed_in": "vdW-DF-cx", "starting_structure": "a measured one from the Crystallography Open Database", "before_relaxation": {"space_group": "P6_3/mmc", "cell": {"a": 4.51, "c": 5.5}, "sites": [["Ti", "2a", 0, 0, 0], ["Ti", "2c", "1/3", "2/3", 0.25], ["Ga", "2d", "1/3", "2/3", 0.75]]}}, "values": {"volume_Å3_per_atom": 15.65, "density_g_per_cm3": 5.85, "formation_energy_eV_per_atom": -0.433, "band_gap_eV": 0.0, "magnetic_order": "none"}, "measured": ["Measured at an unlisted temperature: a = 4.510 Å and c = 5.500 Å (Poroshkovaya Metallurgiya, page 90, 1983; COD 1522382). The relaxed volume is 3.1% smaller."], "notes_on_the_results": {"notes": ["Relaxed Ti₂Ga: space group P6_3/mmc, 6 atoms in the primitive cell, 15.65 Å³ per atom, 5.85 g/cm³", "Neighbours: Ti1 has 8 Ti (2 at 2.70 and 6 at 2.92 Å) and 6 Ga at 2.92 Å. Ti2 has 5 Ga (3 at 2.59 and 2 at 2.70 Å) and 6 Ti at 2.92 Å. Ga has 11 Ti (3 at 2.59, 2 at 2.70 and 6 at 2.92 Å). The shortest Ga–Ga distance is 3.74 Å.", "Formation energy: −0.433 eV per atom, from ω-Ti (space group P6/mmm; vdW-DF-cx puts this form 14 meV per atom lower than hcp Ti) and α-Ga (space group Cmce).", "Magnetism: no moments. No lower state came from starting with parallel or opposed spins.", "Band gap (vdW-DF-cx): none, so it is a metal. The density of states at the Fermi level, averaged over about 0.1 eV, is 1.23 per eV per atom."]}, "run_times": {"this_calculation": ["VASP, vdW-DF-cx single point, 10 runs: from 29 s (6 atoms, 294 k-points, light settings) to 3.0 min (12 atoms, 144 k-points, spin-polarised, light settings) on 16 vCPUs, summing to 11 min.", "The learned potential PET-OMat, finite-difference Hessian to precondition DFT's relaxation (6 atoms): 8 s on 4 vCPUs (Intel Xeon).", "VASP, vdW-DF-cx relaxation (6 atoms, 294 k-points, 4 steps): 1.8 min on 16 vCPUs (AMD EPYC).", "VASP, vdW-DF-cx single point with band energies (6 atoms, 648 k-points, bands at 114 k-points): 1.8 min on 16 vCPUs (Intel Xeon).", "Together these used 3.8 vCPU-hours."]}}